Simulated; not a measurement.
{"formula": "Cs5AsS4Cl2", "space_group": "Amm2", "property": "orbital make-up of the electronic states", "method": {"name": "r²SCAN+rVV10, with Löwdin's projections of the states", "program": "our DFT code", "known_error": "In our tests on 61 crystals, our DFT code and VASP agreed within 0.05 eV on a centre and 1 point on a share nine times in ten, but another choice of orbitals often changes a share by 10 to 60% of itself, and typically moves a centre by 0.1 eV, or by 0.3 for an early metal's d and 0.7 for a metal's p."}, "notes": ["Our DFT code projects the states on free atoms' orbitals, made orthogonal by Löwdin's method, and our own script averages over energy, so counts and shares are approximate.", "A shell's centre is the mean energy of the middle 80% of its filled states, over all its element's atoms, and its marks are the means around their 10% and 90% points. Its count includes its share of the bonds, so a formally empty shell has one too.", "Energies are from the valence-band top, and states are counted down to −17 eV. A shell may have gaps between its marks, so its centre is a mean and needn't be a level. Weight in a distant band can pull a mark far out, and the centre too.", "The shares of the highest filled and the lowest empty state are means over any states that are degenerate with them. Those within 0.3 eV can differ, since a flatter band nearby can outweigh that state.", "The rest of the states lies in shells that aren't named, such as most elements' outer s, or in no orbital, as between the atoms. Most metals' empty p shells aren't projected on, so their neighbours' counts and shares take in part of that weight.", "The empty d shell of Cs isn't projected on, so the other atoms' shares take in part of that weight.", "These states are calculated without spin–orbit coupling, which would split Cs 5p.", "The remaining notes are on the crystal's structure and ground state.", "The gap in r²SCAN+rVV10 is typically 20 to 30% too narrow, by our tests."], "values": {"filled_shells": {"Cs 5p": {"electrons_per_atom": 6.0, "centre_eV": -7.67, "lower_mark_eV": -8.0, "upper_mark_eV": -7.4}, "As 4s": {"electrons_per_atom": 1.4, "centre_eV": -12.49, "lower_mark_eV": -14.6, "upper_mark_eV": -7.2}, "As 4p": {"electrons_per_atom": 2.7, "centre_eV": null, "lower_mark_eV": null, "upper_mark_eV": -3.6}, "S 3p": {"electrons_per_atom": 4.9, "centre_eV": -1.17, "lower_mark_eV": null, "upper_mark_eV": -0.1}, "Cl 3p": {"electrons_per_atom": 5.8, "centre_eV": -2.01, "lower_mark_eV": -2.2, "upper_mark_eV": -1.7}}, "shares_within_0.3_eV_of_the_valence_band_top_percent": {"S 3p": 96, "the rest": 3}, "shares_within_0.3_eV_of_the_conduction_band_bottom_percent": {"S 3p": 56, "As 4s": 23, "the rest": 21}, "shares_of_the_highest_filled_state_percent": {"S 3p": 97, "the rest": 3}, "shares_of_the_lowest_empty_state_percent": {"S 3p": 54, "As 4s": 22, "the rest": 24}}, "structure": {"cell": {"a": 10.252, "b": 11.155, "c": 8.099}, "sites": [["Cs", "2a", 0, 0, 0], ["Cs", "8f", 0.2628, 0.186, 0.4926], ["As", "2b", 0.5, 0, 0.9637], ["S", "4c", 0.3258, 0, 0.1183], ["S", "4e", 0.5, 0.1556, 0.803], ["Cl", "4d", 0, 0.2434, 0.7434]], "relaxed_in": "r²SCAN+rVV10", "starting_structure": "a calculated one, made by putting other elements into a structure from the Materials Project or the Crystallography Open Database and relaxing it with the learned potential PET-OMat"}, "ground_state": {"method": "r²SCAN+rVV10", "program": "our DFT code", "energy_above_hull_meV_per_atom": 80, "magnetic_order": "none"}, "notes_on_the_results": {"notes": ["Part of As 4p lies far down, among the s bands, which pull its lower mark down to −11.7 eV, and can pull its centre too, which comes out at −6.14 eV, so neither is given as a value.", "Part of S 3p lies far down, among the s bands, which pull its lower mark down to −4.4 eV, so that isn't given as a value.", "The highest energy at which Cs 5p holds most of the states is −6.94 eV, and the next band begins 3.10 eV above that."]}, "run_times": {"this_property": ["Our DFT code, r²SCAN+rVV10 single point with density of states (12 atoms, 48 k-points, 486-point k-mesh for the density of states): 81 s on 16 vCPUs (Intel Xeon)."]}}